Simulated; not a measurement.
{"formula": "Y2Fe3Ni", "space_group": "R-3m", "property": "plasma frequency and Fermi velocity", "method": {"name": "r²SCAN", "program": "The DFT code and BoltzTraP2 26.3.1", "known_error": "In our tests on 28 metals, its plasma frequencies missed the measured ones by 13% in the median and were mostly too high, most of all in the magnets Fe and FeSn, at 1.7 and 2.6 times the measured."}, "notes": ["BoltzTraP2 interpolated the bands from 231 irreducible k-points. The sums over the Fermi surface are at 300 K, without spin–orbit coupling. The plasma frequency is Drude's, unscreened. All electrons are taken to have one mean free path λ, which isn't calculated. Correlations that make electrons heavier are left out.", "These are the figures of the magnetic order that is given, and can change much with that order.", "The remaining notes are on the crystal's structure and ground state.", "r²SCAN puts the magnetic metals Cr, Fe and Co too low in energy beside many of their compounds, so one that has been made can seem unstable, most of all where that element is among its competing phases.", "r²SCAN can give a metal moments that are too large, or that the real one lacks, and can choose the wrong order."], "structure": {"cell": {"a": 5.151, "c": 12.874}, "sites": [["Y", "6c", 0, 0, 0.3753], ["Fe", "9d", 0.5, 0, 0.5], ["Ni", "3a", 0, 0, 0]], "relaxed_in": "r²SCAN", "starting_structure": "a guess, made by putting other elements into another crystal's structure, and relaxing or resizing it with learned potentials"}, "values": {"plasma_frequency_eV": 3.48, "rms_fermi_velocity_1e5_m_per_s": 3.25, "resistivity_times_mean_free_path_1e-16_ohm_m2": 15.4, "lowest_plasma_frequency_eV": 3.34, "highest_plasma_frequency_eV": 3.54, "resistivity_times_mean_free_path_along_best_axis_1e-16_ohm_m2": 14.4, "resistivity_times_mean_free_path_along_worst_axis_1e-16_ohm_m2": 17.9, "spin_polarisation_of_current_percent": 25}, "ground_state": {"method": "r²SCAN", "program": "dft", "energy_above_hull_meV_per_atom": 80, "magnetic_order": "ferromagnetic"}, "notes_on_the_results": {"notes": ["The plasma frequency is 3.54 eV in the ab plane and 3.34 along c, with a root mean square of 3.48.", "The resistivity times λ is 14.4 × 10⁻¹⁶ Ω m² in the ab plane and 17.9 along c, with a harmonic mean of 15.4.", "The mean plasma frequency is 2.75 eV for the majority spin and 2.12 eV for the minority spin, which add in squares. In these sums the two spins have 0.17 and 0.55 states per eV and atom, with root-mean-square velocities of 5.31 and 2.27 × 10⁵ m/s. With one relaxation time, the current's spin polarisation is 25%, in favour of the majority spin."]}, "run_times": {"this_property": ["r²SCAN single point with band energies, 3 runs (6 atoms, 1,024 k-points, spin-polarised): from 15 s (bands at 85 k-points) to 20 s (bands at 320 k-points) on 16 vCPUs (AMD EPYC), summing to 51 s.", "BoltzTraP2, band interpolation and Boltzmann transport, 2 runs (6 atoms, 12 bands): 8 s (231 irreducible k-points) and 9 s (85 irreducible k-points) on 4 vCPUs (Intel Xeon).", "Together these used 15 vCPU-minutes."]}}